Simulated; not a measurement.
{"what": "Modifying a surface, as before an etch: added Cl, on bare Cu(100)", "coverage": "12 Cl atoms in the cell, which is 11.8 per nm², or 3/4 for each (1×1) cell of the unreconstructed face", "series": "The coverage changes, through 1, 4, 8, 12 and 16 in the cell.", "method": "Plane-wave PAW DFT in our DFT code, with a smooth cutoff centred on 570 eV, a Γ-centred 3×3 mesh, a dipole correction, and Gaussian smearing of 0.2 eV, extrapolated to zero. Slabs and gases were relaxed in r²SCAN+rVV10. RPBE and rev-vdW-DF2 are single points on the r²SCAN+rVV10 structures and lattice, and of those only rev-vdW-DF2 has dispersion. The cell keeps the untreated lattice, so a modified layer can be strained. Energies have no zero-point, thermal or spin–orbit terms, and none is a barrier. Each slab's energy had a search for lower electronic states, spin-polarised ones included. Each gas is the lowest of a few shapes, in each functional's own lowest spin, which needn't be the measured ground state.", "starting_surface": "Cu₈₀, over 101.4 Å². The slab was cut from the bulk crystal, with 5 atomic layers. The lowest 2 are held at the bulk's places.", "search": "Basin hopping with short anneals, on the learned potentials PET-MAD-XS and PET-MAD-S (1.6), which have no spin, tried 19,645 structures, with the added atoms on the surface, in its bonds and beneath it. From the lowest, 400 more were tried on another learned potential. In at least one round the lowest there didn't count, as part of its layer had come off or stood too high. The lowest structures on like materials, at a lower coverage (repeated at other sites) and with other added elements were also tried here, first on a learned potential. The surface's own atoms could move, but none was added or lost. A structure didn't count if a molecule had come off, if two like added atoms had bonded, if one lay among the held atoms, or if it stood over 6 Å above the starting top. DFT calculated 20 of them and relaxed 14, with PET-MAD-S choosing the optimiser's steps. DFT ranked them without spin, apart from the few that had a search for lower states, and then tried 17 of the others again with spin. The lowest in this cell needn't be the real surface's form, nor one that it can reach.", "known_errors": "This kind's check against measurements passed for structures, and missed for energies and levels. In r²SCAN+rVV10, 25 bond lengths of adatoms on metals, Si and Ge were off by a mean 1.3% (0.03 Å), and the commonest site was right in all 30 layers, though for I on Ni(100) the lowest structure was a rebuilt one, and not the measured overlayer. It overbound H, O, Cl and I on metals by a mean 12% of the bond to the free atom (0.41 eV in 14 cases, against a mark of 8%), and by 28% in the four with a halogen. On those 14, rev-vdW-DF2 erred by 12% and RPBE by 5%. They take the lowest calculated coverage, which can be below the measured one. In r²SCAN+rVV10, eight changes of a work function, ionisation energy or electron affinity were off by a mean 38% (0.51 eV, against a mark of 25%), and 11 of 12 measured signs were right. The largest error was 87% (2.6 eV), for O on diamond, where the search found a rebuilt layer that the real surface needn't have. Against nine measured enthalpies of reactions among main-group gases, the bare electronic energies were off by a mean 2% (0.16 eV) in r²SCAN+rVV10, 8% in RPBE, 5% in rev-vdW-DF2 and 2% in HSE06. Against four of tungsten's fluorides, which also lack spin–orbit coupling, r²SCAN+rVV10 overbound by a mean 7% (0.9 eV). Removal energies haven't been checked against measurements, and aren't etch rates. They can jump by several eV between coverages, with how well the hole heals. Of about 1,600 whose remaining atoms another calculation also reached, a fifth were over 10% lower with the rest in its lowest known form. RPBE's removal energies can be far below the others'. In one test each on Si, TiN and HfO₂, relaxing the slabs in RPBE at its own volume raised them by 1, 5 and 19% (up to 0.65 eV), which closed under a fifth of that difference. A second search, twice as hard and from another seed, ended over 0.05 eV a cell above or below the first in 3 of 78 plain overlayers, and in 33 of 76 rebuilt layers. Those 33 differed by a median 3% of the mean reaction energy (0.04 eV), and four by over 10%. On the same structures and one k-point, VASP differed from our DFT code by a mean 0.7% in both 173 reaction energies (0.01 eV) and 100 removal energies (0.03 eV). Lower structures can still have been missed. A rebuilt layer's shift of levels depends on the structure that its search ended in, which all the methods share. In 76 such layers a second search moved it by a mean 22% (0.24 eV) in r²SCAN+rVV10, and by up to 2 eV, with a change of sign. It moved 78 plain overlayers' shifts by a mean 4%, and seven of those by 0.05 to 0.5 eV.", "lowest_structure_in_r²SCAN+rVV10": "Back bonds broken in the cell: 20. Added atoms that lie beneath a neighbour: 2. Atoms other than H, N, O, S and halogens that lie over 1.2 Å from the starting places that they best match: 3 Cu (up to 4.9 Å; 3 lifted by over 1.5 Å, and at most 4.7). New bonds among the surface's own atoms: 1 Cu–Cu.", "reaction_energies_eV (negative is downhill)": [{"reaction": "1/2 Cl₂(g) → Cl(surface)", "mean_from_the_starting_surface": {"r²SCAN+rVV10": -1.86, "RPBE": -1.22, "rev-vdW-DF2": -1.59}, "methods_on_its_sign": "they agree", "mean_from_8_to_12_in_the_cell": {"r²SCAN+rVV10": -0.74, "RPBE": -0.59, "rev-vdW-DF2": -0.69}}, {"reaction": "Cl(g) → Cl(surface)", "mean_from_the_starting_surface": {"r²SCAN+rVV10": -3.17, "RPBE": -2.52, "rev-vdW-DF2": -3.01}, "methods_on_its_sign": "they agree"}, {"reaction": "HCl(g) → Cl(surface) + 1/2 H₂(g)", "mean_from_the_starting_surface": {"r²SCAN+rVV10": -0.9, "RPBE": -0.32, "rev-vdW-DF2": -0.73}, "methods_on_its_sign": "they agree"}], "taking_off_an_atom": {"about": "The energy to take one atom of the surface into the gas, alone or with ligands from within 5 Å. PET-MAD-S ranked up to 12 unlike atoms that have enough within that reach, mostly with only their own and the nearest others, and DFT relaxed what the easiest of those left behind. That had no further search, so each value is an upper bound on its reaction's energy in this cell. A lone atom was taken from a modified site. Bonds and moves are net changes, since a like atom can drop into the hole. Only these products were tried.", "from_this_surface": [{"leaves_as": "Cu(g)", "its_unpaired_electrons_in_r²SCAN+rVV10": 1, "energy_eV": {"r²SCAN+rVV10": 4.83, "RPBE": 4.2, "rev-vdW-DF2": 4.4}, "methods_on_the_sign": "they agree", "bonds_cut": {"Cu–Cu": 2, "Cu–Cl": 2}, "net_bonds_gained_by_the_rest": {"Cu–Cl": 1, "Cu–Cu": -1}, "atoms_tried": 3, "largest_move_of_the_rest_Å": 2.39}, {"leaves_as": "CuCl(g)", "its_unpaired_electrons_in_r²SCAN+rVV10": 0, "energy_eV": {"r²SCAN+rVV10": 3.02, "RPBE": 2.19, "rev-vdW-DF2": 2.63}, "methods_on_the_sign": "they agree", "bonds_cut": {"Cu–Cu": 2, "Cu–Cl": 2}, "its_ligands": "It had 1 of its 1 ligand already.", "atoms_tried": 3, "largest_move_of_the_rest_Å": 2.44}, {"leaves_as": "CuCl₂(g)", "its_unpaired_electrons_in_r²SCAN+rVV10": 1, "energy_eV": {"r²SCAN+rVV10": 1.91, "RPBE": 1.35, "rev-vdW-DF2": 1.81}, "methods_on_the_sign": "they agree", "bonds_cut": {"Cu–Cu": 2, "Cu–Cl": 2}, "net_bonds_gained_by_the_rest": {"Cu–Cl": 4}, "its_ligands": "It had 2 of its 2 ligands already.", "atoms_tried": 3, "largest_move_of_the_rest_Å": 3.77}], "from_the_starting_surface": [{"leaves_as": "Cu(g)", "its_unpaired_electrons_in_r²SCAN+rVV10": 1, "energy_eV": {"r²SCAN+rVV10": 4.73, "RPBE": 3.5, "rev-vdW-DF2": 4.13}, "methods_on_the_sign": "they agree", "bonds_cut": {"Cu–Cu": 8}, "atoms_tried": 1, "largest_move_of_the_rest_Å": 0.03}]}, "the_modified_layer": {"about": "All in r²SCAN+rVV10, as means over each group. For the surface's own atoms, two numbers are the values before and after the modification. Bonds are judged by distance. A back bond joins two of the starting surface's atoms, other than H and terminal groups, and counts as broken once it's 25% longer or another atom has gone into it. ICOHP (more negative for a stronger covalent bond, and not a bond energy) and the bond order ICOBI come from our DFT code's own, still provisional projection, and compare only between bonds of the same elements. Bader's charges are left out where their basins are in doubt. Löwdin's depend on the projection, and show only trends.", "added_atoms": [{"atoms": "4 Cl, bonded to 4 Cu", "height_over_those_Å": 1.62, "Bader_charge_e": -0.52, "Löwdin_charge_e": -0.45, "Cl–Cu": {"length_Å": 2.418, "range_Å": [2.33, 2.52], "ICOHP_eV": -1.03, "ICOBI": 0.14}}, {"atoms": "3 Cl, bonded to 2 Cu", "height_over_those_Å": 0.31, "Bader_charge_e": -0.53, "Löwdin_charge_e": -0.45, "Cl–Cu": {"length_Å": 2.166, "range_Å": [2.12, 2.19], "ICOHP_eV": -2.31, "ICOBI": 0.35}}, {"atoms": "3 Cl, bonded to 3 Cu", "height_over_those_Å": 1.46, "Bader_charge_e": -0.53, "Löwdin_charge_e": -0.46, "Cl–Cu": {"length_Å": 2.347, "range_Å": [2.18, 2.55], "ICOHP_eV": -1.33, "ICOBI": 0.18}}, {"atoms": "2 Cl, bonded to 3 Cu, with at least one of those over 0.6 Å above it", "height_over_those_Å": 0.47, "Bader_charge_e": -0.57, "Löwdin_charge_e": -0.51, "Cl–Cu": {"length_Å": 2.313, "range_Å": [2.27, 2.37], "ICOHP_eV": -1.42, "ICOBI": 0.18}}], "lowest_and_highest_added_atom_over_the_starting_top_Å": [0.12, 4.71], "mean_distance_to_the_nearest_like_added_atom_Å": {"Cl": 3.35}, "the_surface's_atoms": [{"atoms": "2 Cu, bonded to 1 Cl of the added atoms", "rise_Å": -0.04, "Bader_charge_e": [0.02, 0.15], "change_of_Löwdin_charge_e": 0.11, "back_bonds_an_atom": {"before": 12.0, "kept": 9.5, "broken": 2.5}, "kept_back_bonds": {"to": "Cu", "length_Å": [2.515, 2.519], "ICOHP_eV": [-0.81, -0.84], "ICOBI": [0.103, 0.113]}}, {"atoms": "12 Cu, bonded to 2 Cl of the added atoms", "rise_Å": 0.05, "Bader_charge_e": [-0.02, 0.29], "change_of_Löwdin_charge_e": 0.28, "back_bonds_an_atom": {"before": 8.0, "kept": 7.5, "broken": 0.5}, "kept_back_bonds": {"to": "Cu", "length_Å": [2.498, 2.529], "ICOHP_eV": [-0.9, -0.79], "ICOBI": [0.127, 0.116]}}, {"atoms": "1 lifted Cu, bonded to 2 Cl of the added atoms", "rise_Å": 4.66, "Bader_charge_e": [-0.02, 0.56], "change_of_Löwdin_charge_e": 0.43, "back_bonds_an_atom": {"before": 8.0, "kept": 1.0, "broken": 7.0, "new": {"Cu": 1.0}}, "kept_back_bonds": {"to": "Cu", "length_Å": [2.517, 2.499], "ICOHP_eV": [-1.09, -0.59], "ICOBI": [0.152, 0.114]}}, {"atoms": "1 Cu, bonded to 3 Cl of the added atoms", "rise_Å": 0.06, "Bader_charge_e": [-0.02, 0.44], "change_of_Löwdin_charge_e": 0.38, "back_bonds_an_atom": {"before": 8.0, "kept": 6.0, "broken": 2.0}, "kept_back_bonds": {"to": "Cu", "length_Å": [2.494, 2.555], "ICOHP_eV": [-0.85, -0.75], "ICOBI": [0.121, 0.119]}}, {"atoms": "2 lifted Cu, bonded to 3 Cl of the added atoms", "rise_Å": 3.98, "Bader_charge_e": [-0.02, 0.65], "change_of_Löwdin_charge_e": 0.53, "back_bonds_an_atom": {"before": 8.0, "kept": 1.5, "broken": 6.5, "new": {"Cu": 0.5}}, "kept_back_bonds": {"to": "Cu", "length_Å": [2.518, 2.552], "ICOHP_eV": [-1.09, -0.56], "ICOBI": [0.152, 0.101]}}], "broken_back_bonds_in_the_cell": 20}, "levels_eV": {"work_function_before_and_after": {"r²SCAN+rVV10": [4.59, 5.87], "RPBE": [4.34, 5.61], "rev-vdW-DF2": [4.76, 5.94]}, "its_change": {"r²SCAN+rVV10": 1.28, "RPBE": 1.27, "rev-vdW-DF2": 1.18}}, "other_structures": {"others_that_r²SCAN+rVV10_relaxed_to_within_0.01_to_0.2_eV_a_cell": 3, "some_with_other_sites_or_bonds (which needn't be the next lowest)": [{"r²SCAN+rVV10_energy_above_this_one_eV_a_cell": 0.0, "added_atoms": "4 Cl bonded to 2 Cu; 4 Cl bonded to 4 Cu; 2 Cl bonded to 3 Cu; 2 Cl bonded to 3 Cu, with at least one of those over 0.6 Å above it. Broken bonds of the surface's own: 20. New ones: 1."}, {"r²SCAN+rVV10_energy_above_this_one_eV_a_cell": 2.6, "added_atoms": "8 Cl bonded to 4 Cu; 4 Cl bonded to 2 Cu. Broken bonds of the surface's own: 0."}]}, "structure": {"about": "Relaxed in r²SCAN+rVV10, in Cartesian Å, and without its 32 deepest atoms.", "cell": [[10.07, 0.0, 0.0], [0.0, 10.07, 0.0], [0.0, 0.0, 27.0]], "added": ["Cl 4.15 1.76 13.80", "Cl 1.32 8.68 13.70", "Cl 0.01 2.63 13.32", "Cl 9.35 10.06 11.03", "Cl 2.51 2.93 10.83", "Cl 7.42 2.66 10.76", "Cl 7.42 7.46 10.76", "Cl 9.96 5.11 10.75", "Cl 5.03 5.08 10.73", "Cl 2.51 7.44 10.70", "Cl 5.03 0.02 10.68", "Cl 1.82 0.30 9.21"], "others": ["Cu 2.83 0.09 13.75", "Cu 2.17 2.42 13.13", "Cu 0.45 0.50 13.01", "Cu 8.81 1.28 9.20", "Cu 8.86 8.80 9.17", "Cu 8.79 3.79 9.15", "Cu 6.24 8.82 9.15", "Cu 1.22 3.75 9.15", "Cu 6.17 1.29 9.15", "Cu 3.69 8.86 9.15", "Cu 1.21 6.40 9.13", "Cu 8.78 6.32 9.12", "Cu 3.75 6.32 9.12", "Cu 3.78 3.70 9.12", "Cu 6.27 6.30 9.11", "Cu 6.26 3.80 9.10", "Cu 0.03 0.01 7.43", "Cu 7.58 0.01 7.40", "Cu 7.54 2.51 7.38", "Cu 10.06 5.04 7.38", "Cu 2.49 5.02 7.37", "Cu 7.55 7.57 7.37", "Cu 10.03 2.54 7.36", "Cu 2.50 2.52 7.36", "Cu 5.01 5.03 7.35", "Cu 5.01 7.57 7.34", "Cu 10.05 7.56 7.33", "Cu 5.08 10.07 7.33", "Cu 7.54 5.04 7.33", "Cu 2.51 7.52 7.32", "Cu 5.02 2.51 7.32", "Cu 2.61 10.04 7.20", "Cu 8.82 1.26 5.58", "Cu 8.82 8.83 5.58", "Cu 1.24 3.77 5.57", "Cu 6.31 1.26 5.57", "Cu 1.25 6.29 5.57", "Cu 6.29 6.30 5.57", "Cu 1.25 1.27 5.57", "Cu 3.76 3.77 5.56", "Cu 6.32 8.81 5.56", "Cu 8.80 3.78 5.56", "Cu 3.77 6.28 5.56", "Cu 1.24 8.80 5.56", "Cu 6.29 3.78 5.56", "Cu 8.80 6.29 5.56", "Cu 3.79 1.27 5.55", "Cu 3.80 8.80 5.54"]}, "run_times": ["r²SCAN+rVV10 relaxation of the starting surface in our DFT code, with other functionals' single points (80 atoms): 1,246 s on 16 vCPUs (AMD EPYC).", "r²SCAN+rVV10 relaxations of a gas in our DFT code, with other functionals' single points, 7 runs (1 to 3 atoms): 29 to 643 s each on 8 vCPUs (AMD EPYC).", "relaxations with the treatment undone, on the learned potential PET-MAD-S (1.6): 32 s on 32 vCPUs (AMD EPYC).", "r²SCAN+rVV10 relaxations of the surfaces that products leave behind, in our DFT code, with other functionals' single points, 2 runs (79 to 91 atoms): 640 to 4,696 s each on 32 vCPUs (AMD EPYC).", "basin hopping on the learned potentials PET-MAD-XS and PET-MAD-S (1.6), 2 runs (92 atoms): 1,756 to 2,082 s each on 16 vCPUs (AMD EPYC).", "random changes to structures, with no calculation, 2 runs: 8 s each on 4 vCPUs (AMD EPYC).", "relaxations with a learned potential, and not DFT, 5 runs (92 atoms): 2 to 44 s each on one shared H100.", "r²SCAN+rVV10 relaxations of a coverage's candidates in our DFT code, with other functionals' single points, 2 runs (92 atoms): 4,213 to 9,531 s each on 32 vCPUs (AMD EPYC, Intel Xeon)."]}